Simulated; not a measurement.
{"material": "amorphous SiO₂/largely crystalline HfO₂ with an oxide layer of 75% Y and 25% Mg", "family": "dipole layers between amorphous silica and largely crystalline hafnia", "design": {"dopant": "Mg", "codopant": "Y", "share": 75}, "added_cations_1e14_per_cm2": {"Mg": 1.81, "Y": 5.44}, "method": "Learned potentials made this structure. NEP89 quenched the two films, and PET-MAD relaxed them, and then, with every mass set to 25 u, melted the middle of the stack at 5000 K, held it at 3200 K for 4.5 ps, cooled it to 1400 K in 9 ps and then to 100 K, and relaxed it. r²SCAN at 500 eV (PAW, Γ point, dipole correction) then relaxed it for up to 12 steps, towards 0.12 eV/Å. Atoms tagged 0 stayed where the potentials put them, and those tagged 2 moved as one body. The undoped stacks' and crystalline oxides' values were calculated beforehand in the DFT code, with the same PAW files. A threshold shift is the vacuum step of a blank, which is the same stack with a layer of HfO₂, less this stack's.", "check_against_measurements": "This method missed its check: for six elements, differences between mean shifts were 0.32 V off, where 0.25 was allowed and predicting no change gives 0.44. That supports a large change's direction, and not its size. The other quantities are unchecked. Measured with Y alone, in other stacks: −0.14 V for 0.1 nm of its oxide, and −0.22 V for 0.7 nm (Zheng et al., IEEE Transactions on Electron Devices, 2022).", "limits": "There is no silicon channel, gate metal or fixed charge, and the layer was put at the interface by hand. The potentials have no explicit long-range electrostatics. PET-MAD's energies favour large dipoles more than r²SCAN's do, so it probably exaggerates differences between layers. The slab's free faces can set its gap. The melt's height is fixed by an assumed volume for each oxide, which the added thickness mostly repeats.", "note": "This is one small glass. Its step scatters from glass to glass by 0.6 to 1.2 V, depending on the layer, so only the mean of many is a prediction. A state's shares are as the DFT code divides it among the atoms, and another division would give other shares.", "zero_of_the_shifts": "The blank only adds HfO₂ to HfO₂, which should shift nothing, yet its vacuum step lies 0.26 ± 0.05 V from that of the stack with no layer, for an unknown cause. So the zero of these shifts is unsure by about that much, and those from the blank were mostly more negative than the measured ones.", "threshold_shift_of_all_cells_V": {"mean": -0.417, "standard_error": 0.074, "cells": 127, "mean_from_the_stack_with_no_layer": -0.151}, "r2SCAN": {"vacuum_step_hafnia_less_silica_eV": -1.939, "slab_gap_eV": 3.764, "highest_filled_state_shares": {"Si": 0.04, "O": 0.95, "Hf": 0.0, "Mg": 0.01, "Y": 0.0}, "lowest_empty_state_shares": {"Si": 0.0, "O": 0.4, "Hf": 0.6, "Mg": 0.0, "Y": 0.01}, "threshold_shift_V": 0.339, "largest_force_left_eV_per_angstrom": 0.247, "dopants": {"Mg": {"effective_coordination_number": 3.88, "oxygen_bond_angstrom": 1.997, "share_of_its_oxygens_on_Si": 0.88, "share_of_its_oxygens_on_Hf": 0.25}, "Y": {"effective_coordination_number": 5.45, "oxygen_bond_angstrom": 2.288, "share_of_its_oxygens_on_Si": 0.46, "share_of_its_oxygens_on_Hf": 0.58}}, "Si_O_Si_bridges": 40, "oxygens_on_one_Si": 16, "O_O_bonds": 0}, "structure_from_the_learned_potentials": {"cell_angstrom": [10.5, 10.5, 29.0], "elements": "Si Si Si Si O Si O O O O O O O O Si O Si O O O O Si Si O Si O Si Si O Si O Si O O Si O O Si Si O Si O O O Si O Si O O O O O O O O Si O O O Si O O O O O O Si O O O Si O O O O Hf Hf Hf O O Hf O Hf O Hf O O Hf O O Hf Hf O O Hf Hf O O Hf Hf O O O O Hf O O Hf O Hf O O Hf O O O O O O O Hf O O O O Hf Hf O O O O O Hf Hf O O O O O O O O Hf Hf O Mg O O O Y O O Y Y O O O Mg Y O O Y Y", "tags": "1011010101001010100110011001000000101001000111001101111100101101010111101222222221111221111221211111112211122121212122121112112122111222121222221111111111111111111", "positions_angstrom": [[7.022, 10.32, 10.65], [0.029, 0.477, 6.399], [1.553, 3.822, 10.97], [1.526, 1.048, 10.119], [0.359, 4.674, 5.76], [7.052, 2.799, 11.093], [9.82, 3.483, 7.782], [9.27, 10.428, 14.519], [0.684, 6.24, 7.97], [0.217, 9.095, 12.589], [0.181, 1.954, 5.748], [3.672, 9.9, 8.052], [10.461, 7.331, 10.5], [10.15, 7.222, 5.771], [4.547, 3.897, 9.693], [7.643, 7.976, 5.849], [10.378, 6.089, 9.408], [6.54, 6.491, 7.647], [8.519, 3.264, 5.479], [5.833, 0.006, 9.533], [2.724, 0.807, 11.094], [5.299, 6.483, 8.659], [2.772, 0.63, 7.45], [0.918, 7.207, 16.047], [0.187, 10.175, 13.811], [7.267, 3.893, 7.702], [9.726, 9.904, 8.92], [1.981, 6.007, 16.15], [4.418, 3.445, 8.151], [9.18, 8.419, 6.276], [9.658, 9.838, 5.6], [4.358, 3.107, 6.58], [4.987, 6.878, 5.568], [2.139, 1.494, 8.678], [0.356, 7.494, 12.137], [1.559, 10.446, 6.608], [6.396, 9.279, 11.766], [0.732, 6.16, 6.34], [6.57, 6.749, 6.059], [5.327, 8.023, 9.068], [3.713, 6.039, 6.231], [9.44, 8.628, 7.895], [3.912, 6.239, 7.835], [5.533, 2.928, 10.527], [4.608, 9.438, 9.333], [4.154, 9.91, 13.288], [8.556, 4.02, 8.656], [9.779, 0.637, 7.844], [4.586, 7.462, 12.911], [7.201, 3.689, 12.45], [2.232, 6.563, 5.838], [0.788, 2.431, 10.634], [5.29, 5.367, 9.818], [9.819, 6.645, 13.055], [8.186, 3.238, 10.02], [6.467, 4.029, 13.866], [7.074, 5.351, 5.408], [8.817, 5.601, 8.979], [7.274, 1.231, 11.437], [9.993, 3.36, 6.171], [0.627, 4.928, 10.263], [1.79, 4.05, 12.592], [3.708, 4.437, 5.883], [0.531, 10.239, 9.843], [3.584, 1.677, 6.491], [1.879, 7.09, 12.562], [7.146, 3.866, 6.077], [3.096, 4.004, 10.407], [3.962, 9.071, 10.786], [8.414, 9.909, 9.918], [4.832, 8.894, 12.166], [5.812, 2.971, 5.847], [1.091, 4.66, 15.804], [0.729, 6.553, 23.539], [7.733, 6.553, 23.532], [4.232, 10.434, 22.061], [5.982, 2.599, 23.162], [7.732, 10.436, 22.063], [5.982, 4.069, 21.769], [9.484, 6.598, 21.576], [9.481, 2.598, 23.168], [4.1, 8.325, 16.166], [4.333, 9.267, 17.893], [4.242, 4.08, 16.306], [1.229, 2.869, 14.272], [5.983, 6.597, 21.576], [9.482, 4.07, 21.778], [4.093, 4.09, 18.316], [4.381, 7.952, 19.504], [4.158, 5.463, 19.872], [7.765, 9.254, 18.356], [7.732, 5.184, 22.058], [7.728, 3.746, 23.589], [0.764, 5.999, 19.806], [0.732, 5.186, 22.064], [7.555, 3.981, 18.227], [4.224, 2.625, 19.748], [9.464, 8.03, 17.986], [0.277, 3.492, 17.422], [2.624, 1.354, 19.339], [0.502, 2.068, 16.053], [3.107, 2.124, 14.414], [2.478, 1.35, 21.579], [2.481, 9.322, 21.778], [9.44, 1.289, 19.479], [7.679, 2.551, 19.603], [2.277, 3.09, 18.167], [0.73, 10.436, 22.064], [5.984, 1.346, 21.578], [6.026, 6.779, 19.415], [2.478, 6.601, 21.58], [5.818, 2.793, 17.854], [4.232, 5.185, 22.06], [7.716, 5.316, 19.861], [4.234, 6.551, 23.534], [9.34, 5.185, 17.768], [9.481, 9.321, 21.772], [4.233, 3.744, 23.587], [4.23, 0.102, 19.907], [5.983, 9.319, 21.772], [5.914, 1.413, 19.43], [6.062, 0.054, 17.86], [8.74, 2.87, 17.06], [0.731, 1.304, 23.539], [10.44, 2.927, 19.26], [9.375, 6.538, 19.336], [2.482, 2.598, 23.164], [1.251, 9.674, 14.97], [7.73, 8.995, 23.589], [0.729, 8.996, 23.59], [0.804, 0.366, 19.821], [2.189, 8.576, 18.403], [2.571, 6.919, 19.449], [2.48, 7.849, 23.166], [4.232, 8.993, 23.588], [0.732, 3.746, 23.592], [7.673, 0.056, 19.945], [7.732, 1.304, 23.538], [7.738, 7.85, 19.818], [4.231, 1.302, 23.533], [2.482, 4.071, 21.775], [9.481, 1.35, 21.582], [5.982, 7.847, 23.162], [9.481, 7.848, 23.162], [6.497, 2.599, 14.734], [2.979, 0.892, 12.901], [9.266, 0.111, 17.803], [3.316, 0.579, 17.526], [7.258, 5.146, 14.843], [9.491, 5.594, 14.779], [5.95, 5.37, 17.885], [9.734, 3.54, 14.188], [2.889, 8.334, 14.3], [4.628, 2.021, 15.893], [0.844, 1.118, 13.321], [3.066, 6.139, 14.94], [2.732, 5.857, 17.631], [3.371, 5.678, 12.889], [0.575, 9.266, 17.082], [5.023, 4.729, 13.708], [6.253, 8.014, 17.738], [5.185, 5.997, 15.691], [8.694, 1.893, 15.141]]}, "structure_after_r2SCAN": {"cell_angstrom": [10.5, 10.5, 29.0], "elements": "Si Si Si Si O Si O O O O O O O O Si O Si O O O O Si Si O Si O Si Si O Si O Si O O Si O O Si Si O Si O O O Si O Si O O O O O O O O Si O O O Si O O O O O O Si O O O Si O O O O Hf Hf Hf O O Hf O Hf O Hf O O Hf O O Hf Hf O O Hf Hf O O Hf Hf O O O O Hf O O Hf O Hf O O Hf O O O O O O O Hf O O O O Hf Hf O O O O O Hf Hf O O O O O O O O Hf Hf O Mg O O O Y O O Y Y O O O Mg Y O O Y Y", "tags": "1011010101001010100110011001000000101001000111001101111100101101010111101222222221111221111221211111112211122121212122121112112122111222121222221111111111111111111", "positions_angstrom": [[7.037, 10.311, 10.631], [0.029, 0.477, 6.399], [1.498, 3.808, 10.847], [1.474, 1.038, 10.086], [0.359, 4.674, 5.76], [7.073, 2.766, 11.022], [9.82, 3.483, 7.782], [9.354, 9.977, 14.56], [0.684, 6.24, 7.97], [0.261, 8.955, 12.418], [0.181, 1.954, 5.748], [3.672, 9.9, 8.052], [10.372, 7.381, 10.324], [10.15, 7.222, 5.771], [4.557, 3.891, 9.684], [7.643, 7.976, 5.849], [10.346, 6.092, 9.338], [6.54, 6.491, 7.647], [8.519, 3.264, 5.479], [5.86, -0.006, 9.509], [2.594, 0.78, 11.141], [5.299, 6.483, 8.659], [2.772, 0.63, 7.45], [0.816, 7.225, 15.452], [0.12, 10.081, 13.567], [7.267, 3.893, 7.702], [9.726, 9.904, 8.92], [1.805, 5.966, 15.636], [4.418, 3.445, 8.151], [9.18, 8.419, 6.276], [9.658, 9.838, 5.6], [4.358, 3.107, 6.58], [4.987, 6.878, 5.568], [2.139, 1.494, 8.678], [0.321, 7.364, 11.912], [1.559, 10.446, 6.608], [6.466, 9.252, 11.755], [0.732, 6.16, 6.34], [6.57, 6.749, 6.059], [5.315, 8.015, 9.087], [3.713, 6.039, 6.231], [9.44, 8.628, 7.895], [3.912, 6.239, 7.835], [5.551, 2.894, 10.467], [4.618, 9.442, 9.326], [4.218, 9.873, 13.278], [8.556, 4.02, 8.656], [9.779, 0.637, 7.844], [4.638, 7.414, 12.828], [7.268, 3.724, 12.304], [2.232, 6.563, 5.838], [0.722, 2.438, 10.504], [5.283, 5.362, 9.818], [9.788, 6.514, 12.805], [8.226, 3.162, 9.968], [6.398, 3.939, 13.657], [7.074, 5.351, 5.408], [8.817, 5.601, 8.979], [7.275, 1.212, 11.434], [9.993, 3.36, 6.171], [0.612, 4.951, 10.183], [1.614, 4.039, 12.46], [3.708, 4.437, 5.883], [0.534, 10.207, 9.824], [3.584, 1.677, 6.491], [1.866, 6.934, 12.149], [7.146, 3.866, 6.077], [3.102, 4.022, 10.434], [4.001, 9.124, 10.804], [8.434, 9.909, 9.926], [4.908, 8.882, 12.158], [5.812, 2.971, 5.847], [0.886, 4.625, 15.403], [0.433, 6.471, 22.903], [7.436, 6.47, 22.896], [3.936, 10.352, 21.426], [5.685, 2.516, 22.526], [7.435, 10.354, 21.427], [5.685, 3.987, 21.133], [9.188, 6.515, 20.94], [9.184, 2.516, 22.533], [3.836, 8.132, 15.743], [3.994, 9.242, 17.351], [4.073, 4.008, 15.787], [0.939, 2.808, 13.972], [5.687, 6.514, 20.94], [9.186, 3.987, 21.142], [3.867, 4.052, 17.751], [4.134, 7.913, 18.914], [3.899, 5.432, 19.298], [7.493, 9.184, 17.728], [7.436, 5.101, 21.423], [7.431, 3.664, 22.953], [0.485, 5.919, 19.15], [0.436, 5.103, 21.429], [7.267, 3.93, 17.703], [3.952, 2.557, 19.158], [9.242, 8.016, 17.398], [0.094, 3.491, 17.042], [2.264, 1.361, 18.742], [0.31, 1.926, 15.819], [2.772, 2.06, 14.166], [2.182, 1.267, 20.943], [2.184, 9.24, 21.142], [9.116, 1.337, 18.799], [7.368, 2.563, 19.156], [2.071, 3.099, 17.592], [0.433, 10.354, 21.429], [5.687, 1.264, 20.943], [5.764, 6.746, 18.813], [2.182, 6.518, 20.945], [5.611, 2.723, 17.321], [3.935, 5.102, 21.424], [7.46, 5.283, 19.249], [3.937, 6.468, 22.899], [9.066, 5.131, 17.156], [9.184, 9.238, 21.137], [3.936, 3.661, 22.951], [3.922, 0.051, 19.304], [5.686, 9.236, 21.136], [5.62, 1.337, 18.852], [5.745, -0.005, 17.241], [8.632, 2.629, 16.962], [0.435, 1.221, 22.904], [10.457, 2.794, 18.882], [9.113, 6.519, 18.723], [2.185, 2.516, 22.529], [1.452, 9.874, 14.517], [7.434, 8.912, 22.954], [0.432, 8.914, 22.954], [0.449, 0.232, 19.115], [1.921, 8.538, 17.854], [2.313, 6.883, 18.861], [2.184, 7.766, 22.53], [3.936, 8.911, 22.953], [0.436, 3.664, 22.956], [7.403, 0.013, 19.304], [7.436, 1.221, 22.902], [7.478, 7.818, 19.229], [3.934, 1.219, 22.898], [2.185, 3.988, 21.14], [9.185, 1.267, 20.946], [5.686, 7.764, 22.526], [9.184, 7.765, 22.526], [6.45, 2.485, 14.47], [2.781, 0.617, 12.941], [8.893, 0.095, 17.123], [2.982, 0.536, 16.984], [7.072, 5.084, 14.672], [9.27, 5.551, 14.562], [5.684, 5.312, 17.357], [9.437, 3.426, 14.182], [2.695, 8.177, 13.873], [4.469, 1.926, 15.429], [0.285, 1.125, 13.051], [2.905, 5.993, 14.459], [2.531, 5.812, 17.107], [3.284, 5.437, 12.537], [0.326, 9.387, 16.547], [4.963, 4.584, 13.326], [6.062, 7.901, 17.097], [5.022, 6.068, 15.204], [8.616, 1.555, 15.04]]}, "run_times": ["melt and quench of 2 cells with the learned potential PET-MAD, 64 runs (163 atoms): 2,088 to 6,359 s each on 4 vCPUs (AMD EPYC, Intel Xeon).", "r²SCAN relaxation, 127 runs (163 atoms): 118 to 863 s each on 16 vCPUs (AMD EPYC, Intel Xeon).", "HSE06 single point, 4 runs (163 atoms): 732 to 803 s each on 16 vCPUs (AMD EPYC, Intel Xeon)."]}